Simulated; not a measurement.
{"material": "I4/mmm In(110) on Pm-3m YbIn(100)", "family": "joints between two conductors", "design": {"substrate": "YbIn", "film": "In", "fit": 1}, "method": "One abrupt interface between two stoichiometric slabs in vacuum, at 0 K, with the film strained to the substrate. Indices are on the axes of each space group's standard setting. Each crystal was relaxed beforehand in r²SCAN+rVV10 in VASP. The learned potential PET-MAD ranked its faces and endings, and with D3 chose the arrangement, and but for magnetic metals and some other magnets set the film's thinning and inner displacements and each slab's far face, which DFT holds as they are. r²SCAN+rVV10 in our DFT code (PAW, 480 eV, dipole correction) relaxed up to 6 Å on each side of the interface, and the same atoms of each slab alone, for up to three pairs of endings. The values are those of the pair with the highest work of separation less the cost of its two cuts, which is the potential's less what the bare slabs gain in DFT.", "check_against_measurements": {"summary": "The works were compared with published values for 30 pairs. The 6 pairs of solid elements, whose values rest on estimated surface energies, were 0.27 J/m² off (root mean square), but the 24 of a metal on a carbide, nitride or boride, mostly measured as liquid drops and then raised by 28% (the median by which the solid metals' calculated surface energies exceed their liquids' measured surface tensions), were 1.3 J/m² too high on average, and their differences hardly beat predicting none (1.15 against 1.26 J/m²). The work functions of 41 faces, nearly all of elements, were 0.31 eV off, and 0.11 eV too low on average. Works between other compounds, and the distance, are unchecked. About a fifth of the library was added after this comparison: most of its magnets, ordered alloys and semimetals, every crystal of over 24 atoms, and those with Pr, Nd or a noble gas.", "properties": {"work of separation": {"bar": "missed, with an error in a change of 1.18 J/m², against a bar of 0.45 and 1.44 for predicting no change", "least_change_taken_as_resolved": "1.45 J/m²"}, "contact potential": {"bar": "missed, with an error in a change of 0.41 eV, against a bar of 0.30 and 0.82 for predicting no change", "least_change_taken_as_resolved": "0.45 eV"}}}, "warnings": ["Nothing tests how far the two crystals would react in time, or whether this interface could be grown. Other faces, endings or oxygen contents can give very different values."], "caution": "Some of these results are doubtful; see the notes after them.", "substrate": {"formula": "YbIn", "space_group": "Pm-3m", "face": "(100)", "cells_in_the_ending": 1, "outer_planes_before_relaxing": "Yb, In at 1.9 Å", "on_the_relaxed_bare_face": "each element's outermost atom lies at a depth of 0.0 Å for Yb and 1.9 Å for In", "bare_work_function_eV": 2.97}, "film": {"formula": "In", "space_group": "I4/mmm", "face": "(110)", "cells_in_the_ending": 1, "outer_planes_before_relaxing": "In, In at 2.3 Å", "note": "The lattice lengths are the unstrained crystal's, and the bare levels the strained film's.", "bare_work_function_eV": 4.08}, "fit": "5 cells of In(110) on 4 of YbIn(100), with [1-13] along [010], in 56.0 Å² and 57 atoms; the film is strained by +1.2% and +0.2% in the plane and −1.2% along its normal", "values": {"work_of_separation_J_per_m2": 1.81, "shortest_distance_across_A": 3.13, "contact_potential_eV": 1.11}, "standard_errors": {}, "definitions": {"work_of_separation_J_per_m2": "The energy to part the interface into two relaxed slabs, with the film still strained.", "shortest_distance_across_A": "The shortest distance between an atom of the substrate and one of the film.", "contact_potential_eV": "The film's work function less the substrate's, on the bare faces that join."}, "search": ["the learned potential PET-MAD, with D3's dispersion, relaxed 32 placings of 2 pairs of endings, and has a work of separation of 1.65 J/m² for this one", "YbIn ends, before relaxing and in one cell of its face, in Yb, In at 1.9 Å", "the potential has no spin, and was given Ca in place of Yb"], "other_endings": ["in the same DFT with YbIn ending in In, Yb at 1.9 Å, which ranks 0.37 J/m² behind: contact potential −0.09 eV and work of separation 1.32 J/m², with a bare work function of 4.17 eV for YbIn and In–In nearest across (its joined cell's furthest atom, of Yb, moved 1.03 Å)"], "bonding": "shortest distance across 3.13 Å (In–Yb, the film's atom first); contacts within 1.17 times their covalent radii and 0.7 Å of both atoms' shortest: In–Yb 30.4 per nm² at 3.13–3.49 Å", "structure": {"cell_A": [[7.482, 0.0, 0.0], [0.0, 7.482, 0.0], [0.0, 0.0, 38.4]], "symbols": "In Yb In Yb In Yb In Yb In Yb In Yb In Yb In Yb In Yb In Yb In Yb In Yb In Yb In Yb In Yb In Yb In In In In In In In In In In In In In In In In In In In In In In In In In", "substrate_atoms": 32, "positions_from_the_learned_potential_A": [[1.87, 1.87, 6.56], [0.0, 7.48, 8.44], [1.87, 1.87, 10.33], [0.0, 0.0, 12.33], [1.87, 1.87, 14.2], [0.01, 7.48, 16.27], [2.18, 2.09, 18.22], [0.06, 0.01, 19.76], [1.87, 5.61, 6.56], [0.0, 3.74, 8.44], [1.87, 5.61, 10.33], [0.0, 3.74, 12.33], [1.87, 5.61, 14.2], [0.02, 3.74, 16.24], [2.18, 5.39, 18.25], [7.4, 3.69, 19.9], [5.61, 1.87, 6.56], [3.75, 7.48, 8.44], [5.61, 1.87, 10.33], [3.74, 0.0, 12.33], [5.61, 1.87, 14.2], [3.7, 7.47, 16.18], [5.34, 1.99, 18.13], [3.78, 0.03, 20.29], [5.61, 5.61, 6.56], [3.75, 3.74, 8.44], [5.61, 5.61, 10.33], [3.74, 3.74, 12.33], [5.61, 5.61, 14.2], [3.75, 3.75, 15.98], [5.36, 5.49, 18.15], [3.97, 3.75, 20.69], [1.43, 4.47, 31.84], [0.69, 2.22, 29.54], [1.43, 4.47, 27.23], [0.71, 1.9, 24.95], [1.61, 2.1, 22.05], [2.93, 1.47, 31.84], [2.18, 6.71, 29.54], [2.93, 1.47, 27.23], [2.79, 4.12, 24.42], [2.8, 7.36, 23.61], [5.92, 2.97, 31.84], [5.18, 0.72, 29.54], [5.92, 2.97, 27.23], [5.17, 0.57, 25.04], [6.12, 1.54, 22.21], [7.42, 7.46, 31.84], [6.67, 5.21, 29.54], [7.42, 7.46, 27.23], [0.19, 5.92, 24.71], [1.53, 5.42, 21.86], [4.43, 5.96, 31.84], [3.68, 3.71, 29.54], [4.43, 5.96, 27.23], [5.62, 3.73, 24.17], [6.02, 5.96, 22.15]], "relaxed_positions_A": [[1.87, 1.87, 6.56], [0.0, 7.48, 8.44], [1.87, 1.87, 10.33], [0.0, 0.0, 12.33], [1.87, 1.87, 14.2], [0.01, 7.48, 16.2], [1.99, 1.87, 18.14], [0.0, 0.02, 19.98], [1.87, 5.61, 6.56], [0.0, 3.74, 8.44], [1.87, 5.61, 10.33], [0.0, 3.74, 12.33], [1.87, 5.61, 14.2], [0.01, 3.74, 16.2], [1.98, 5.61, 18.14], [7.38, 3.71, 19.88], [5.61, 1.87, 6.56], [3.75, 7.48, 8.44], [5.61, 1.87, 10.33], [3.74, 0.0, 12.33], [5.61, 1.87, 14.2], [3.72, 7.48, 16.09], [5.48, 1.84, 18.09], [3.76, 0.01, 20.26], [5.61, 5.61, 6.56], [3.75, 3.74, 8.44], [5.61, 5.61, 10.33], [3.74, 3.74, 12.33], [5.61, 5.61, 14.2], [3.74, 3.74, 16.1], [5.49, 5.64, 18.1], [3.81, 3.74, 20.26], [1.56, 4.37, 32.26], [0.82, 2.12, 29.95], [1.56, 4.37, 27.65], [0.88, 1.7, 25.14], [1.61, 2.11, 22.02], [3.06, 1.38, 32.26], [2.31, 6.61, 29.95], [3.06, 1.38, 27.65], [2.79, 4.11, 24.57], [3.1, 7.44, 23.51], [6.05, 2.88, 32.26], [5.31, 0.63, 29.95], [6.05, 2.88, 27.65], [5.3, 0.55, 25.35], [5.86, 1.81, 22.15], [7.55, 7.36, 32.26], [6.8, 5.12, 29.95], [7.55, 7.37, 27.65], [0.31, 5.99, 24.88], [1.56, 5.4, 21.92], [4.56, 5.87, 32.26], [3.81, 3.62, 29.95], [4.56, 5.87, 27.65], [5.76, 3.73, 24.55], [5.89, 5.67, 22.12]], "largest_force_eV_per_A": 0.064}, "notes_on_the_results": {"warnings": ["The joined cell has rearranged, moving an atom of In in In by 2.7 Å, and another search could end elsewhere.", "The calculated cell of In differs in shape from its measured one by over 5%, so the fit and the strains may not be the real crystal's.", "In the joined cell, through much of the slab of In, some distances between neighbours have changed by about 0.4 Å beyond any strain, so it may no longer have the structure that is named."]}, "run_times": ["structure search with the learned potential PET-MAD and D3 (57 atoms): 75 s on 16 vCPUs (Intel Xeon).", "r²SCAN+rVV10 relaxation of a slab in our DFT code, 4 runs (32 to 57 atoms): 382 to 803 s each on 16 vCPUs (AMD EPYC).", "r²SCAN+rVV10 single point of a slab in our DFT code, 4 runs (32 to 57 atoms): 114 to 617 s each on 16 vCPUs (AMD EPYC, Intel Xeon).", "r²SCAN+rVV10 relaxation of a slab in our DFT code (25 atoms): 36 s on 16 vCPUs (AMD EPYC).", "r²SCAN+rVV10 single point of a slab in our DFT code (25 atoms): 22 s on 16 vCPUs (AMD EPYC)."]}